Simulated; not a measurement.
{"series": "Binding of L, with a charge of −2, to give In(III) with 3 × L, at a net charge of −3", "what_changes": "the ligand L", "about": "These values are gathered from the members' own records, and the series may have further members that aren't given here. A pair of members is compared in the methods that have both. The methods disagree on it if two put it in opposite orders, each by more than any stated margin, and it's otherwise too close to tell if one is within that margin. Signs are counted likewise. A percentage is null where the mean size is within the margin. Agreement between methods doesn't show that they're right.", "quantities": [{"quantity": "log₁₀ K of binding, with 12 outer waters", "methods_and_checks": ["Single points in def2-TZVPD and SMD water, with any CCSD(T) in a local approximation (DLPNO) and near its basis limit, on B3LYP-D4's structures and vibrations of the lowest forms that a learned potential proposed, at 25 °C. Any CCSD(T) has ωB97M-V's outer waters. All methods share their arrangements, which scatter by about 6 kJ/mol a solute, so small differences between members may be chance. Against 553 binding constants that were measured, or follow from measured constants, ωB97M-V's values with 12 outer waters were 2.5 powers of ten off on average (50% of their mean size), with a mean error of +1.8. The other methods' average misses were: PBE0-D3(BJ) 3.3, r²SCAN-D4 2.9, CCSD(T) 2.5 (on 131). Between like-charged cases that differ only in the ion or the ligand, the 2741 changes were off by 67% of their measured mean size, and 92% of the 1754 of a power of ten or more had the right sign. Within one oxidation state, the 2708 changes were off by 67% of their measured mean size, and 92% of the 1736 of a power of ten or more had the right sign. The check of ωB97M-V, whose marks were 2 powers of ten, 50% and 85%, was missed."], "members": [{"member": "catecholate, as C₆H₄O₂²⁻", "note": "[In(C₆H₄O₂)₂(H₂O)₂]⁻ + C₆H₄O₂²⁻ ⇌ [In(C₆H₄O₂)₃]³⁻ + 2 H₂O.", "ωB97M-V": 12.0, "PBE0-D3(BJ)": 10.3, "r²SCAN-D4": 9.4}, {"member": "malonate, as C₃H₂O₄²⁻", "note": "[In(C₃H₂O₄)₂(H₂O)₂]⁻ + C₃H₂O₄²⁻ ⇌ [In(C₃H₂O₄)₃]³⁻ + 2 H₂O. Its record lists a doubt.", "ωB97M-V": -1.9, "PBE0-D3(BJ)": -1.4, "r²SCAN-D4": -3.1}, {"member": "oxalate, as C₂O₄²⁻", "note": "[In(C₂O₄)₂(H₂O)₂]⁻ + C₂O₄²⁻ ⇌ [In(C₂O₄)₃]³⁻ + 2 H₂O.", "ωB97M-V": 2.5, "PBE0-D3(BJ)": 1.9, "r²SCAN-D4": 0.9}], "agreement": {"margin": 0.5, "all methods": {"on_each_member's_sign": {"agree": 3, "disagree": 0}, "on_each_pair's_order": {"agree": 3, "disagree": 0}}, "PBE0-D3(BJ) against ωB97M-V": {"on_each_member's_sign": {"agree": 3, "disagree": 0}, "on_each_pair's_order": {"agree": 3, "disagree": 0}, "mean_difference": -0.6, "mean_absolute_difference_as_percent_of_the_mean_size": 17.1, "mean_absolute_difference_in_changes_between_members_as_percent_of_their_mean_size": 15.8}, "r²SCAN-D4 against ωB97M-V": {"on_each_member's_sign": {"agree": 3, "disagree": 0}, "on_each_pair's_order": {"agree": 3, "disagree": 0}, "mean_difference": -1.8, "mean_absolute_difference_as_percent_of_the_mean_size": 32.9, "mean_absolute_difference_in_changes_between_members_as_percent_of_their_mean_size": 10.1}}}, {"quantity": "log₁₀ K of binding, with no outer waters", "methods_and_checks": ["Single points in def2-TZVPD and SMD water, with any CCSD(T) in a local approximation (DLPNO) and near its basis limit, on B3LYP-D4's structures and vibrations of the lowest forms that a learned potential proposed, at 25 °C. Each species' form was chosen by ωB97M-V, allowing for outer waters, and so needn't be its lowest without them, or in another method. Against 553 binding constants that were measured, or follow from measured constants, ωB97M-V's values with no outer waters were 9.3 powers of ten off on average (185% of their mean size), with a mean error of +9.3. The other methods' average misses were: PBE0-D3(BJ) 10.0, r²SCAN-D4 10.1, LC-ωPBE-D3(BJ) 10.4, CCSD(T) 9.1 (on 188). Between like-charged cases that differ only in the ion or the ligand, the 2741 changes were off by 121% of their measured mean size, and 93% of the 1754 of a power of ten or more had the right sign. Within one oxidation state, the 2708 changes were off by 120% of their measured mean size, and 93% of the 1736 of a power of ten or more had the right sign. The check of ωB97M-V, whose marks were 2 powers of ten, 50% and 85%, was missed."], "members": [{"member": "catecholate, as C₆H₄O₂²⁻", "note": "[In(C₆H₄O₂)₂(H₂O)₂]⁻ + C₆H₄O₂²⁻ ⇌ [In(C₆H₄O₂)₃]³⁻ + 2 H₂O.", "ωB97M-V": 20.2, "PBE0-D3(BJ)": 19.3, "r²SCAN-D4": 19.7, "LC-ωPBE-D3(BJ)": 20.4}, {"member": "malonate, as C₃H₂O₄²⁻", "note": "[In(C₃H₂O₄)₂(H₂O)₂]⁻ + C₃H₂O₄²⁻ ⇌ [In(C₃H₂O₄)₃]³⁻ + 2 H₂O. Its record lists a doubt.", "ωB97M-V": 11.9, "PBE0-D3(BJ)": 11.5, "r²SCAN-D4": 11.8, "LC-ωPBE-D3(BJ)": 12.0}, {"member": "oxalate, as C₂O₄²⁻", "note": "[In(C₂O₄)₂(H₂O)₂]⁻ + C₂O₄²⁻ ⇌ [In(C₂O₄)₃]³⁻ + 2 H₂O.", "ωB97M-V": 13.4, "PBE0-D3(BJ)": 12.8, "r²SCAN-D4": 13.0, "LC-ωPBE-D3(BJ)": 13.5}], "agreement": {"margin": 0.5, "all methods": {"on_each_member's_sign": {"agree": 3, "disagree": 0}, "on_each_pair's_order": {"agree": 3, "disagree": 0}}, "PBE0-D3(BJ) against ωB97M-V": {"on_each_member's_sign": {"agree": 3, "disagree": 0}, "on_each_pair's_order": {"agree": 3, "disagree": 0}, "mean_difference": -0.633, "mean_absolute_difference_as_percent_of_the_mean_size": 4.2, "mean_absolute_difference_in_changes_between_members_as_percent_of_their_mean_size": 6.0}, "r²SCAN-D4 against ωB97M-V": {"on_each_member's_sign": {"agree": 3, "disagree": 0}, "on_each_pair's_order": {"agree": 3, "disagree": 0}, "mean_difference": -0.333, "mean_absolute_difference_as_percent_of_the_mean_size": 2.2, "mean_absolute_difference_in_changes_between_members_as_percent_of_their_mean_size": 4.8}, "LC-ωPBE-D3(BJ) against ωB97M-V": {"on_each_member's_sign": {"agree": 3, "disagree": 0}, "on_each_pair's_order": {"agree": 3, "disagree": 0}, "mean_difference": 0.133, "mean_absolute_difference_as_percent_of_the_mean_size": 0.9, "mean_absolute_difference_in_changes_between_members_as_percent_of_their_mean_size": 1.2}}}, {"quantity": "the product's shortest bond from the centre to that ligand, in Å", "methods_and_checks": ["B3LYP-D4 in C-PCM water, with no outer waters. Each species' form was chosen by ωB97M-V, allowing for outer waters, and so needn't be its lowest without them, or in another method."], "members": [{"member": "catecholate, as C₆H₄O₂²⁻", "note": "In [In(C₆H₄O₂)₃]³⁻.", "B3LYP-D4": 2.188}, {"member": "malonate, as C₃H₂O₄²⁻", "note": "In [In(C₃H₂O₄)₃]³⁻.", "B3LYP-D4": 2.171}, {"member": "oxalate, as C₂O₄²⁻", "note": "In [In(C₂O₄)₃]³⁻.", "B3LYP-D4": 2.182}]}]}